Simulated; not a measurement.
{"formula": "NbPdCu", "space_group": "I4mm", "property": "electric field gradients and quadrupole couplings", "method": {"name": "r²SCAN", "program": "our DFT code", "known_error": "In our tests on 74 crystals, 83 quadrupole couplings of various elements lay typically 10% from the measured ones, and within 25% four times in five, though small ones can be far off."}, "notes": ["The gradients are for atoms at rest. Vzz is the tensor's principal value of largest size. A coupling is the size of eQVzz/h, for the isotope's tabulated quadrupole moment Q (Stone, IAEA, INDC(NDS)-0833, 2021).", "The gradient at Pd is what is left of large parts that cancel. In our repeats of gradients over 0.3 × 10²¹ V/m² that passed our other checks, our DFT code's and VASP's sizes differed by over a quarter at 3 of 36 sites of Pd and 12 of 55 of Pt."], "caution": "Some of these results are doubtful; see the notes after them.", "structure": {"cell": {"a": 2.78, "c": 11.415}, "sites": [["Nb", "2a", 0, 0, 0], ["Pd", "2a", 0, 0, 0.3212], ["Cu", "2a", 0, 0, 0.6678]], "relaxed_in": "r²SCAN", "starting_structure": "a calculated one from the Alexandria database"}, "values": {"sites": {"Nb": {"Vzz_1e21_V_per_m2": -1.88, "asymmetry": 0.0, "isotope": "93Nb", "quadrupole_coupling_size_MHz": 14.5, "highest_NQR_line_MHz": 2.42}, "Pd": {"Vzz_1e21_V_per_m2": 2.39, "asymmetry": 0.0, "isotope": "105Pd", "quadrupole_coupling_size_MHz": 38.1, "highest_NQR_line_MHz": 11.4}, "Cu": {"Vzz_1e21_V_per_m2": -0.87, "asymmetry": 0.0, "Vzz_axis": "along c", "isotope": "63Cu", "quadrupole_coupling_size_MHz": 4.63, "highest_NQR_line_MHz": 2.32}}}, "ground_state": {"method": "r²SCAN", "program": "our DFT code", "energy_above_hull_meV_per_atom": 94, "magnetic_order": "none"}, "notes_on_the_results": {"notes": ["By Löwdin's projections, Cu's d orbitals hold 9.68 electrons, and dxy + dx²−y² − (dxz + dyz)/2 − dz² is +0.03, with z along the axis of Vzz. These counts move charge from anions to cations, so they compare only between sites with like neighbours, and to about 0.03 electron. A positive imbalance makes Vzz more positive, but uneven p orbitals, which aren't counted, often outweigh it.", "At Nb and Pd, a coarser mesh of k-points may change the gradient by up to a quarter, or by 0.04 × 10²¹ V/m² where it is small."]}, "run_times": {"this_property": ["Our DFT code, r²SCAN single point with electric field gradients (3 atoms, 21,952 k-points): 31 s on 16 vCPUs (Intel Xeon).", "Our DFT code, r²SCAN single point with electric field gradients (3 atoms, 9,000 k-points): 59 s on 4 vCPUs (Intel Xeon).", "Our DFT code, r²SCAN single point (3 atoms, 4,608 k-points): 38 s on 4 vCPUs (Intel Xeon).", "Together these used 15 vCPU-minutes."]}}